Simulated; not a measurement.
{"film": "amorphous In–Ga–Zn oxide (In:Ga:Zn = 1:1:4)", "defect": "an oxygen vacancy", "series": "Oxygen vacancies in amorphous In–Ga–Zn oxide (In:Ga:Zn = 1:1:4), from site to site", "method": "Plane-wave PAW DFT in our DFT code, at the one k-point (¼, ¼, ¼) and at the film's own fixed lattice. r²SCAN found the structures, with the middle of a smooth cutoff at 330 eV in the searches and then at 540 eV. HSE06, DD-PBE0 and HISS are single points at those structures, at 510 eV. DD-PBE0 has 1/ε∞ = 0.272 of exact exchange, by the film's calculated ε∞, and HISS is a double range-separated hybrid. An even number of electrons was relaxed without spin, and then tested for a lower magnetic state in r²SCAN, but in the hybrids only at saddles with a narrow gap. \"HSE06, relaxed\" is no single point, but has each structure converged again in HSE06. At each charge DFT relaxed starting structures about the site, and for a full shell that stayed there a learned potential proposed more. The lowest form at the site was taken, which needn't be the lowest in the cell. Where hops were searched, it then settled, step by step, into any lower minimum that it reaches with its electrons kept, either over less than 0.2 eV or, if that minimum is no hop away, by a way no higher than its lowest hop. Values are for the settled form unless they say otherwise. A vacancy lies at that O site of the perfect film which is left over when all O are matched to those by the least movement, so it can move while trapped electrons stay on some of the same metals. An ionised one often settles at another site, and its main level then includes that move. Annealing, which wasn't done, would let an ionised one find lower sites and the glass close up further about it, and so raise its levels. A formation energy has the Fermi level at the conduction edge, counts O from ½O₂ and H from ½H₂ at rest, and has Kumagai and Oba's correction for a charge's images. A level (q/q′) is the Fermi level at which those charges tie. Levels are counted from the same method's conduction edge in the perfect cell, with its atoms at rest, so a negative one is in the gap and a positive one in the band. That edge is at Γ, from a 2×2×2 mesh. Electrons that spread over more than a quarter of the atoms are the band's, and give no value. Atoms' shares and charges, lengths and harmonic wavenumbers are r²SCAN's. A free energy adds the ideal gas and three modes for each atom that comes or goes, and no other change in the film's vibrations or edges. To see whether the glass itself had relaxed, each full shell's form was undone, with any missing O put back in the best of up to 25 holes. A form one hop away wasn't, and may include such a gain. It's the end of one of the lowest few hops, and others may end lower. In, Ga and Zn count as bonded to O within 2.65, 2.35 and 2.5 Å, and to H within 2.45, 2.2 and 2.25. A bond to O is broken or made if it passes that by 0.15 Å on both sides. Coordinates are in Å from the O, the vacant site, the H or the middle of two H.", "film's_making": "The film is modelled by 6 cubic, periodic and stoichiometric cells of 156 atoms, with no surface and no hydrogen of their own. A learned potential cooled each from a melt, at 10 K/ps from 1,900 to 700 K, at no pressure. 2 more of this film's cells were dropped for beginning to crystallise. r²SCAN relaxed the cells to zero pressure, though a cube keeps a shear stress of about 1 GPa, and aged them: it put a vacancy (neutral, and +2) or a proton at each O, or a hydride beside each metal atom, relaxed, undid that and relaxed again, and kept any form that was over 0.04 eV lower with no O–O or metal–metal bond. A wider search can still find lower ones. A sputtered or ALD film isn't made so, and its structure may differ.", "known_errors": "At 34 sites r²SCAN's search was repeated with twice the effort and another seed. Of their 60 forms, 49 kept their energy within 0.05 eV. Seven came out lower, by up to 0.4 eV (about 30% of r²SCAN's gap), and four higher, by up to 0.75. Forms in five compositions were relaxed again in cells eight times as large, in r²SCAN at the lower cutoff and with no new search. Some bare vacancies then gave their electrons to the band, and fell by 0.4 to 1.5 eV (30% of r²SCAN's gap or more), so the small cell can hold forms that a film wouldn't. They were all three neutral ones whose filled level lay within 0.3 eV of the conduction edge, three of 13 from there to 0.7, and seven of nine at +1 within 0.6, but none of 13 deeper forms. With electrons kept at the defect, 39 levels moved by 0.05 eV (root mean square; 4% of that gap), and 81 formation energies by 0.06, but 20 others, in which more than five atoms move over 0.5 Å, by 0.18 (15%). At the same structures, 16 r²SCAN levels differed in VASP by 0.04 eV, and 40 formation energies by 0.07 (root mean squares; 3 and 5% of the gap). From each method's conduction edge, 29 levels lay on average 0.57 eV higher in r²SCAN than in the RPA with G₀W₀'s edge, and 0.40 higher in HSE06 (19 and 14% of G₀W₀'s gap). DD-PBE0's and HISS's differed from the RPA's by 2 and 5% of it (root mean squares), though their gaps are 17% wider. Where the ionised vacancy barely stays at its site, how far it settles depends on the search. ", "lab_check": "We found no measured thermodynamic level or formation energy of this defect in an amorphous film, so those and their trends with composition are unchecked. In crystalline ZnO, each method makes the vacancy deep, with no stable +1 charge, as is observed. Its filled level's depth there was 32% (1.0 eV) less than its absorption peak's energy in HSE06, which misses our bar of 0.8 eV, and 9 to 11% less in DD-PBE0 and HISS. With no bar set, 53 neutral vacancies' filled levels in amorphous InGaZnO₄ were compared with the mean optical depths of states in two sorts of transistor, which were put down to vacancies only by comparison with DFT. On average HSE06's were 17 and 31% too shallow, DD-PBE0's 36 and 13% too deep, and HISS's within 15%. HSE06's gap of amorphous InGaZnO₄ is 21% under measured ones, and DD-PBE0's and HISS's are 8 to 9% over.", "cell": {"atoms": "In12 Ga12 Zn48 O84", "side_Å": 12.46, "film's_density_g/cm³": 5.7}, "site": "cell 3, site 145 (GaZn2), an O that was chosen at random, apart from its cell's others", "that_O_in_the_perfect_film": {"its_metals_(and_how_many_O_each_has)": "Ga at 1.82 Å (4 O), Zn at 1.90 Å (4 O), Zn at 1.94 Å (4 O)", "Bader_charge_e": -1.29, "electron's_potential_energy_over_the_mean_at_O_eV": -0.02, "atoms_within_3.5_Å_xyz": "O 0.00 0.00 0.00; Ga -1.81 -0.22 -0.03; Zn 0.75 0.76 -1.57; Zn 0.62 0.94 1.58; O -2.58 1.41 -0.42; O -2.32 -1.30 -1.43; O -2.40 -0.99 1.56; O -1.06 1.96 2.09; O 0.36 -0.22 3.25; O 2.27 1.93 -1.37; O 2.12 2.04 1.47; Ga -1.78 2.77 0.58; O 1.86 -0.43 -2.79; Zn -1.20 -2.94 -1.16; Zn -1.64 -0.30 -2.95; Zn -1.65 0.24 2.99; O -0.36 1.15 -3.20"}, "cell's_gap_eV": {"r²SCAN": 1.22, "HSE06": 2.38, "DD-PBE0": 3.29, "HISS": 3.27, "HSE06, relaxed": 2.44}, "calculated_static_permittivity_in_the_correction": 12.2, "charges": [{"charge": "+2", "starting_structures": "21, of which 21 went to another place or bonding", "has_settled_at_another_O_site": {"its_metals_(and_how_many_O_each_has)": "Ga at 1.84 Å (4 O), Ga at 1.87 Å (4 O), Zn at 2.04 Å (4 O)", "Bader_charge_e": -1.32, "electron's_potential_energy_over_the_mean_at_O_eV": -0.16}, "from_the_chosen_site_Å": 2.97, "film's_change": {"furthest_move": "O by 3.00 Å", "move_over_0.5_Å": "3 O, 4 Zn, 2 Ga and 1 In", "bonds_broken": "1 Ga–O and 7 Zn–O", "bonds_made": "1 In–O, 2 Ga–O and 7 Zn–O"}, "atoms_within_3.5_Å_xyz": "O -0.45 1.91 -1.23; Zn -1.41 0.50 -2.14; O 0.18 -2.51 -0.94; Ga 1.32 -2.62 0.47; O 2.64 -1.40 0.43; O -0.49 2.50 1.65; Ga 1.31 2.24 1.66; Zn 0.91 -1.60 -2.47; In 1.60 2.06 -1.74; O 1.68 0.69 2.59; O 0.26 -2.44 2.03; Ga -1.29 2.95 0.04; O 2.11 -0.01 -2.56; O 2.29 2.51 0.18; O -3.10 -0.28 -1.46; Zn 0.90 -0.98 3.23", "formation_energy_eV": {"r²SCAN": 2.53, "HSE06": 2.82, "DD-PBE0": 3.62, "HISS": 3.81, "HSE06, relaxed": 2.89}, "of_which_the_images'_correction_in_r²SCAN_eV": 0.37, "formation_energy_at_the_chosen_site,_before_it_settles_eV": {"r²SCAN": 3.9, "HSE06": 4.26, "DD-PBE0": 5.06, "HISS": 5.24, "HSE06, relaxed": 4.32}}, {"charge": "+1", "starting_structures": "2, of which 1 gave electrons to the conduction band", "trapped_electrons": {"of_the_highest_filled_level": "Ga with 3 O has 25% (and gains 0.49 e), Zn with 3 O has 17% (and gains 0.22 e)", "closest_of_those_metals": "Ga–Zn at 2.93 Å, against 3.15 in the perfect film"}, "film's_change": {"furthest_move": "Zn by 0.87 Å", "move_over_0.5_Å": "1 Zn and 1 O", "bonds_broken": "1 Zn–O", "bonds_made": "1 Zn–O"}, "trapped_electrons'_Kohn–Sham_level_eV": {"r²SCAN": -1.17, "HSE06": -1.89, "DD-PBE0": -2.75, "HISS": -2.6, "HSE06, relaxed": -1.79}, "formation_energy_eV": {"r²SCAN": 4.63, "HSE06": 4.79, "DD-PBE0": 5.23, "HISS": 5.58, "HSE06, relaxed": 4.81}, "of_which_the_images'_correction_in_r²SCAN_eV": 0.12}, {"charge": "0", "starting_structures": "31, of which 9 gave electrons to the conduction band", "trapped_electrons": {"of_the_highest_filled_level": "Ga with 3 O has 10% (and gains 0.67 e), Zn with 3 O has 8% (and gains 0.32 e), Zn with 3 O has 7% (and gains 0.29 e)", "closest_of_those_metals": "Ga–Zn at 2.65 Å, against 3.14 in the perfect film"}, "film's_change": {"furthest_move": "O by 0.62 Å", "move_over_0.5_Å": "1 O", "bonds_broken": "1 Zn–O"}, "atoms_within_3.5_Å_xyz": "Ga -1.47 -0.13 -0.07; Zn 0.53 0.87 1.36; Zn 0.67 0.72 -1.42; O -2.23 -0.98 1.48; O -2.15 -1.27 -1.37; O -2.53 1.38 -0.41; O -1.03 1.99 2.05; O 2.07 1.93 1.42; O 0.37 -0.20 3.17; O 2.22 1.89 -1.36; O 1.77 -0.46 -2.67; O 1.79 -2.39 1.27; Zn -1.61 0.27 2.95; Zn -1.61 -0.32 -2.95; Ga -1.80 2.80 0.57; O -0.34 1.16 -3.16; Zn -1.24 -2.99 -1.13", "trapped_electrons'_Kohn–Sham_level_eV": {"r²SCAN": -1.26, "HSE06": -2.08, "DD-PBE0": -2.94, "HISS": -2.77, "HSE06, relaxed": -2.0}, "formation_energy_eV": {"r²SCAN": 3.75, "HSE06": 3.62, "DD-PBE0": 3.69, "HISS": 4.15, "HSE06, relaxed": 3.61}}], "level_(+2/0)_from_the_conduction_edge_eV": {"r²SCAN": 0.61, "HSE06": 0.4, "DD-PBE0": 0.03, "HISS": 0.17, "HSE06, relaxed": 0.36}, "stable_charge_at_the_conduction_edge,_before_any_hop": {"r²SCAN": "+2", "HSE06": "+2", "DD-PBE0": "+2", "HISS": "+2", "HSE06, relaxed": "+2"}, "those_methods_agree_on_it": true, "levels_with_every_charge_at_the_chosen_site_eV": {"(+2/0)": {"r²SCAN": -0.07, "HSE06": -0.32, "DD-PBE0": -0.69, "HISS": -0.55, "HSE06, relaxed": -0.35}, "(+2/+1)": {"r²SCAN": 0.74, "HSE06": 0.53, "DD-PBE0": 0.17, "HISS": 0.34, "HSE06, relaxed": 0.49}, "(+1/0)": {"r²SCAN": -0.88, "HSE06": -1.17, "DD-PBE0": -1.54, "HISS": -1.43, "HSE06, relaxed": -1.2}}, "correlation_energy_U_there,_the_second_electron's_level_less_the_first's_eV": {"r²SCAN": -1.62, "HSE06": -1.7, "DD-PBE0": -1.71, "HISS": -1.77, "HSE06, relaxed": -1.69}, "notes": ["At charge +2, the film doesn't go back once the defect is undone, but in r²SCAN stays 0.85 eV over where it began."], "note_on_the_runs": "A run of rough relaxations has up to four, with the time of all and the steps of the longest.", "run_times": ["rough r²SCAN relaxations of a search, in our DFT code, 39 runs (155 to 156 atoms): 44 to 638 s each on 8 vCPUs (AMD EPYC, Intel Xeon).", "relaxations with a learned potential, and not DFT (155 atoms): 5 s on one shared H100.", "r²SCAN relaxation and single point, in our DFT code, 5 runs (155 to 156 atoms): 181 to 411 s each on 8 vCPUs (AMD EPYC, Intel Xeon).", "single points in HSE06, DD-PBE0, HISS, with the search for lower states, in our DFT code, 5 runs (155 to 156 atoms): 37 to 142 s each on one H200.", "HSE06 relaxation and single point, in our DFT code, 5 runs (155 to 156 atoms): 19 to 55 s each on one H200.", "the molecule O₂ in each method, in our DFT code (2 atoms): 50 s on one H200.", "r²SCAN force constants by finite differences, in our DFT code (156 atoms): 240 s on 8 vCPUs (AMD EPYC).", "r²SCAN relaxation and single point, in our DFT code (156 atoms): 13 s on one H200.", "single points in r²SCAN, HSE06, DD-PBE0, HISS, with the search for lower states, in our DFT code (156 atoms): 111 s on one H200.", "single points in HSE06, with the search for lower states, in our DFT code (156 atoms): 31 s on one H200."]}